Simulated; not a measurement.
{"formula": "Sr3Zn2Ga4", "space_group": "C2/m", "property": "optical response and colour of a metal", "method": {"name": "r²SCAN", "program": "dft", "known_error": "In our tests on 21 metals, its reflectance near 633 nm missed the measured one by 4 percentage points in the median, but by 19 to 28 in copper, TiN and AuAl₂, and in an earlier test by 38 in VN."}, "notes": ["The spectrum is that of independent particles, without local fields or spin–orbit coupling. The free electrons' damping isn't calculated, but taken as 0.1 eV. The transitions between bands are smeared by 0.1 eV, and their lifetimes, which would smooth peaks and dips, are left out.", "A reflectance is a flat surface's at normal incidence, and the colour is that of its mirror reflection in daylight. They and ε are means over polarisations. The film is free-standing and has that mean ε, and the sunlight is AM1.5G. The sphere is far smaller than the wavelength, and a value for a range is a mean over photon energy. The dip is the lowest clear local minimum from 390 to 750 nm, and its place is only rough.", "The lowest plasmon is taken as the first energy at which ε₁ rises through zero with an ε₂ under 2, or under 5 if that zero is sharp. The strongest peak of energy loss can lie far higher. Over 8 eV ε₁ often grazes zero, so the plasmon can be many eV wide, and another zero could have counted. Its energy hasn't been tested against measurement."], "structure": {"cell": {"a": 11.955, "b": 4.368, "c": 8.893, "beta": 98.14}, "sites": [["Sr", "2a", 0, 0, 0], ["Sr", "4i", 0.3314, 0, 0.3315], ["Zn", "4i", 0.3904, 0, 0.7223], ["Ga", "4i", 0.0565, 0, 0.3938], ["Ga", "4i", 0.2806, 0, 0.9484]], "relaxed_in": "r²SCAN", "starting_structure": "a calculated one from the Alexandria database"}, "values": {"unscreened_plasma_energy_of_free_electrons_eV": 3.64, "least_unscreened_plasma_energy_over_polarisations_eV": 2.65, "polarisation_of_plasmon_and_onset": "in the direction in which the crystal conducts best", "lowest_plasmon_eV": 11.23, "interband_onset_eV": null, "reflectance_percent": {"450 nm": 28, "550 nm": 52, "633 nm": 61, "650 nm": 62}, "permittivity_at_633_nm": {"ε1": -8.0, "ε2": 9.1}, "dip_in_reflectance": {"wavelength_nm": 470, "reflectance_percent": 23}, "interband_ε2": {"0.5 eV": 54, "0.75 eV": 35, "1 eV": 23, "1.25 eV": 21, "1.5 eV": 22, "2 eV": 8.4, "3 eV": 8.9, "5 eV": 5.6}, "plasmonic_quality_−ε1/ε2_at_633_nm": 0.88, "colour_CIELAB": {"L*": 76, "a*": 3, "b*": 27, "C*": 27}, "sunlight_absorbed_by_an_opaque_piece_percent": 44, "daylight_through_a_10_nm_film_percent": 53, "width_of_hyperbolic_range_eV": 0.0, "absorption_of_a_small_sphere_in_water_um2_per_um3": {"400 to 700 nm": 25, "700 to 1350 nm": 7.1}, "mean_interband_ε2_from_800_to_2500_nm": 29}, "ground_state": {"method": "r²SCAN", "program": "dft", "energy_above_hull_meV_per_atom": 15, "magnetic_order": "none"}, "notes_on_the_results": {"notes": ["The free electrons' plasma energy is 3.64 eV (4.4 along b, 3.6 at 35° from a and 2.7 at 44° from c). The plasmon is given for light polarised in the direction in which the crystal conducts best. That polarisation's ε₁ first rises through zero at 1.15 eV, but with an ε₂ of 24 that is too damped to count as a plasmon. The lowest zero that is sharp, or has little loss, is the plasmon at 11.23 eV.", "Up to 8 eV, the mean ε₂ of the transitions between bands has a local peak of 11 at 3.3 eV. For light polarised in the direction in which the crystal conducts best, the ε₂ of the transitions between bands is already over 1 at 0.3 eV, the lowest energy that is looked at, so no onset is given. A clear window, in which it stays under 1 just above the plasmon, is looked for only where the plasmon lies under 5 eV.", "At 633 nm, by axis, ε is −12 + 11i along b, −11 + 9.6i at 31° from c and −1.3 + 6.9i at 39° from a. Depending on the polarisation, the reflectance runs from 41 to 71%, a contrast of 31 points by the unrounded values.", "Between 0.5 and 5 eV, a small sphere of it in water absorbs with its most prominent peak at 2.43 eV, where its cross-section for each volume is 45 μm² per μm³ and ε is −3.2 + 3.8i for the polarisation that absorbs most. By 5 eV that cross-section has risen further, to 94. The sphere's plasmon needs ε₁ near −3.5 and a small ε₂.", "From 3.07 eV to 6.06 eV, ε₁ is negative for one polarisation and positive for another, and that is the widest of several such stretches. But to count as hyperbolic it has to be larger in size than ε₂ in both, and no such range is 0.05 eV wide. Within that stretch it comes nearest at 3.86 eV, where ε is −5.3 + 7.7i at 30° from c and 4.8 + 6.9i at 39° from a."]}, "run_times": {"this_property": ["r²SCAN single point with independent-particle optics (9 atoms, 288 k-points, 144-point k-mesh for the optics, 134 bands, k·p interpolation between the k-points): 2.2 min on 4 vCPUs (AMD EPYC)."]}}